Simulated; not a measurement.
{"formula": "AgGaS2", "space_group": "I-42d", "property": "the optical frequencies, with the atoms that move in each", "method": {"name": "lattice dynamics at Γ, starting from the crystal as relaxed in r²SCAN+D4", "program": "our DFT code", "run_in": "r²SCAN+D4", "as_run": ["Our DFT code calculated the vibrations at Γ from displacements in r²SCAN+D4, for the relaxed crystal."], "in_general": "The harmonic frequencies at the zone centre of the primitive cell are calculated in the ground state's own method and magnetic order, for a metal or an insulator. They leave out the longitudinal shift, anharmonicity and the rest of the zone, so they can't show that a crystal is stable. Against 15 or more crystals' measurements, r²SCAN's and HSE06's highest frequency was typically 2 or 3% off, more if soft. Our DFT code gives the force constants, or VASP the forces on displaced atoms, from which our own scripts take them. The scripts impose the crystal's symmetry and the acoustic sum rule, and find the modes."}, "notes": ["Our DFT code calculated the vibrations at Γ from displacements in r²SCAN+D4, for the relaxed crystal."], "structure": {"cell": {"a": 5.736, "c": 10.322}, "sites": [["Ag", "4a", 0, 0, 0], ["Ga", "4b", 0, 0, 0.5], ["S", "8d", 0.2886, 0.25, 0.125]], "relaxed_in": "r²SCAN+D4", "starting_structure": "a measured one from the Crystallography Open Database"}, "values": {"lowest_optical_vibration_at_Γ_in_cm⁻¹": 32, "highest_vibration_at_Γ_without_the_longitudinal_shift_in_cm⁻¹": 367}, "notes_on_the_results": {"notes": ["Optical vibrations at Γ in cm⁻¹, each with the element that has the largest share of its kinetic energy: 32 (×2, 81% Ag), 57 (92% Ag), 65 (49% Ag), 98 (×2, 45% Ga), 160 (×2, 62% Ga), 190 (75% Ga), 209 (81% S), 224 (×2, 84% S), 248 (100% S), 295 (100% S), 320 (×2, 60% S), 333 (80% S), 363 (81% S), 363 (100% S), 367 (×2, 82% S). In a polar crystal these are the transverse frequencies.", "Each element's frequency in cm⁻¹, if one of its atoms moved in every primitive cell, all in step, with the other atoms held, as a root mean square over sites and directions: Ag 87, Ga 205 and S 283. The root mean square of all the frequencies at Γ, with the three acoustic ones as zero, is 229 cm⁻¹."]}, "run_times": {"this_calculation": ["Our DFT code, r²SCAN+D4 finite-difference Γ-point phonons with their ground state (8 atoms, 5×5×5 k-mesh): 36 s on 16 vCPUs (Intel Xeon)."]}}